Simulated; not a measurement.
{"formula": "Mn2PdTe6", "space_group": "P-31m", "property": "relaxed structure and formation energy", "method": {"name": "r²SCAN+rVV10", "program": "dft", "known_error": "On layered crystals in our tests, it missed measured formation enthalpies by 0.08 eV per atom and volumes by 1.9% on average. Its competing phases and elements may have used any of our builds. Put on one zero, their energies agreed within 0.13 meV per atom in nine of ten, but about one magnetic run in fifty ended in another state."}, "notes": ["A learned potential took the relaxation's first steps, and DFT finished it. No distortion of lower symmetry was looked for, except any that an order of spins or orbitals brings, so the crystal may be unstable against one.", "The values with spin–orbit coupling rest on a further run, with no atom moved and the spins started along c. All the others leave it out.", "The hull is built from a list of measured and predicted phases of these elements, in the same method. Most of those were relaxed by a learned potential and then loosely by DFT, which in a few left the potential's cell as it was.", "In our tests the cohesive energies of 22 transition metals missed by 0.4 eV per atom on average, and a compound carries its elements' errors in proportion.", "The states at the Fermi level are averaged over about 0.1 eV.", "Our list of phases has no other structure of this formula, so none was compared.", "r²SCAN+rVV10 can give a metal moments that are too large, or that the real one lacks, and can choose the wrong order."], "values": {"formation_energy_eV_per_atom": -0.365, "energy_above_hull_meV_per_atom": 25, "cohesive_energy_eV_per_atom": 3.3, "band_gap_eV": 0.0, "states_at_fermi_level_per_eV_per_atom": 0.39, "unenhanced_sommerfeld_coefficient_mJ_per_K2_per_mol_of_atoms": 0.92, "density_g_per_cm3": 7.04, "volume_Å3_per_atom": 25.72, "magnetic_order": "ferromagnetic", "kind_of_order_is_decided_in_this_method": true, "net_moment_μB_per_formula_unit": 6.48, "formation_energy_with_spin_orbit_eV_per_atom": -0.365, "band_gap_with_spin_orbit_eV": 0.0, "states_at_fermi_level_with_spin_orbit_per_eV_per_atom": 0.38, "dimensions_of_bonding": 2, "is_polar": false, "nearest_neighbours_Å": {"Mn–Te": 2.72, "Pd–Te": 2.72}, "neighbours": {"Mn": "6 Te at 2.72 Å [MnTe₆ octahedron, angles 86 to 94°]", "Pd": "6 Te at 2.72 Å [PdTe₆ octahedron, angles 86 to 94°]", "Te": "1 Pd at 2.72 Å and 2 Mn at 2.72 Å"}, "shortest_distances_of_other_pairs_Å": {"Mn–Mn": 3.97, "Mn–Pd": 3.97}, "lowest_mixture_of_other_formulas": [{"formula": "MnTe2", "space_group": "P-3m1", "share_of_atoms": 0.667, "formation_energy_eV_per_atom": -0.41, "structure_is_by_analogy": true}, {"formula": "PdTe2", "space_group": "P-3m1", "share_of_atoms": 0.333, "formation_energy_eV_per_atom": -0.349, "structure_is_from": "the Materials Project"}], "energy_above_that_mixture_meV_per_atom": 25}, "structure": {"cell": {"a": 6.879, "c": 5.649}, "sites": [["Mn", "2c", "1/3", "2/3", 0], ["Pd", "1a", 0, 0, 0], ["Te", "6k", 0.3333, 0, 0.2577]], "relaxed_in": "r²SCAN+rVV10", "before_relaxation": {"source": "a calculated one from the Alexandria database", "space_group": "P-31m", "cell": {"a": 6.884, "c": 5.656}, "sites": [["Mn", "2c", "1/3", "2/3", 0], ["Pd", "1a", 0, 0, 0], ["Te", "6k", 0.3386, 0, 0.2567]]}}, "notes_on_the_results": {"notes": ["Through its 6 Te, Mn shares edges with 3 Mn and 3 Pd. Through its 6 Te, Pd shares edges with 6 Mn.", "The strongest bonds, judged by their lengths, form layers, and the shortest contact between those is Te–Te at 3.57 Å.", "The formation energy is relative to antiferromagnetic δ-Mn (lower in r²SCAN+rVV10 than its usual form), fcc Pd (ferromagnetic in r²SCAN+rVV10, unlike the real metal; the moments lower that metal by about 10 meV per Pd atom) and trigonal Te.", "The MnTe₂ in the mixture lies 5 meV per atom below a measured form, which is in space group Pa-3 (COD 1011352)."]}, "run_times": {"relaxation_and_ground_state": ["The learned potential PET-OMat, first guess at the structure, which DFT may not use (9 atoms): 15 s on 4 vCPUs (AMD EPYC).", "r²SCAN+rVV10 single point (9 atoms, 4×4×4 k-mesh, spin-polarised): 14 s on 4 vCPUs (AMD EPYC).", "r²SCAN+rVV10 single point, 9 runs (spin-polarised, light settings): from 7 s (9 atoms, 252 k-points) to 28 s (18 atoms, 144 k-points) on 16 vCPUs (AMD EPYC), summing to 2.6 min.", "r²SCAN+rVV10 relaxation, 5 runs (spin-polarised): from 18 s (9 atoms, 441 k-points, 3 steps) to 2.1 min (18 atoms, 288 k-points, 6 steps) on 16 vCPUs (AMD EPYC), summing to 3.9 min.", "r²SCAN+rVV10 single point with band energies (9 atoms, 576 k-points, bands at 138 k-points, spin-polarised): 24 s on 16 vCPUs (AMD EPYC).", "r²SCAN+rVV10 single point with density of states (9 atoms, 96 k-points, 768-point k-mesh for the density of states, spin-polarised): 15 s on 16 vCPUs (AMD EPYC).", "r²SCAN+rVV10+SOC single point with density of states (9 atoms, 96 k-points, 768-point k-mesh for the density of states): 39 s on 16 vCPUs (AMD EPYC).", "Together these used 2.1 vCPU-hours."]}}